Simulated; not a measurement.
{"formula": "Er3CuSnS7", "space_group": "P6_3", "property": "point defect", "of": {"defect": "N on S's site", "site": ["S", "2b", "1/3", "2/3", 0.8182]}, "method": {"name": "DD-RSH-CAM supercell at one k-point, with the atoms held where r²SCAN left them after a search in PBEsol, and corrected for its size", "program": "VASP 6.6.1, with our DFT code for the band gap and the permittivities, and pydefect 0.10.1 for the correction", "known_error": "Four deep acceptors' levels were 0.4 to 1.2 eV deeper than measured."}, "notes": ["Charges from +1 to −1 were calculated, in a supercell of 48 atoms whose images lie 9.6 Å apart. There, at one mean-value k-point, away from Γ, VASP relaxed twelve defect structures with PBEsol, and then, with r²SCAN, the best at each charge that the defect held. A relaxation stops, often at its first step in the second functional, once it is predicted to gain under 4 meV more in the first or 8 meV in the second, and that gain is counted. One that runs out of steps may have up to 50 meV left. The size correction (after Kumagai and Oba) uses a static permittivity of 14.8 to 16.1 by axis. Of three sites it is on the one that is lowest at a charge of −1, by 0.47 and 0.48 eV in PBEsol. Its other charges were started only there, and on another site its levels may differ.", "Only the nearest neighbours are listed, so longer bonds may be left out.", "The remaining notes are on the crystal's structure and ground state.", "Er is calculated as trivalent, with its 4f electrons held in the core, so their moment and levels are left out. Its PAW file is pslibrary's, regenerated with an added f projector that was set by agreement with VASP.", "r²SCAN puts Cu's and Ag's filled d levels too high, so such a compound's gap is typically 0.6 to 1.1 eV too narrow, and can close.", "The ground state's values with spin–orbit coupling are our DFT code's without it, plus the changes that VASP finds in r²SCAN, since our DFT code can't add it with our PAW files that hold 4f electrons in the core."], "values": {"host_band_gap_eV": 2.87, "stable_charges": [0, -1], "further_charges_may_be_stable": true, "transition_levels": [{"charges": "0/-1", "above_valence_band_eV": 1.47, "below_conduction_band_eV": 1.4}]}, "structure": {"cell": {"a": 9.634, "c": 6.234}, "sites": [["Er", "6c", 0.1553, 0.3604, 0], ["Cu", "2a", 0, 0, 0.1217], ["Sn", "2b", "1/3", "2/3", 0.4358], ["S", "2b", "1/3", "2/3", 0.8182], ["S", "6c", 0.0817, 0.5592, 0.2521], ["S", "6c", 0.1191, 0.2628, 0.5859]], "relaxed_in": "r²SCAN", "starting_structure": "a calculated one from the Materials Project"}, "ground_state": {"method": "r²SCAN", "program": "our DFT code", "energy_above_hull_meV_per_atom": 31, "magnetic_order_without_4f_moments": "none"}, "notes_on_the_results": {"notes": ["VASP then ran DD-RSH-CAM on two of the defect's structures and on the perfect cell, with the atoms held. Those are the states that were stable in r²SCAN or might become so, and the hybrid hasn't tested any other charge. The valence-band top is the perfect cell's highest level, moved by r²SCAN's step from its k-point to the true top, and the gap of 2.9 eV is DD-RSH-CAM's by our DFT code. These values leave out spin–orbit coupling, which narrows the ground state's gap by 0.02 eV. The 4f electrons of Er are held in the core, so any band edge, level or trapping that they would bring is left out. DD-RSH-CAM's share of exact exchange falls from 100% at short range to 14% at long range, which is the inverse of the crystal's electronic permittivity, and is half way between at 0.4 Å. In our tests DD-RSH-CAM gives Cu₂O its measured gap, but makes those of CuCl, CuBr and CuI 0.5 to 0.8 eV too wide.", "As the Fermi level rises through the gap, the defect's charge goes from 0 to −1. (0/−1) lies 1.47 eV above the valence-band top and 1.40 eV below the conduction-band bottom. No positive state was found to be stable in the gap (but no starting structure put a second hole into the first one's distortion).", "Counting from the valence-band top, the study from r²SCAN's energies, in HSE06's gap of 2.5 eV, has (0/−1) at 0.82 eV. That puts (0/−1) 1.66 eV below HSE06's conduction-band bottom. That study's energy at a charge of 0 isn't plain r²SCAN's, whose self-interaction tends to spread a carrier. The trapped hole's energy is taken from its orbital, as calculated in the same structure without that carrier.", "At a charge of −1, it has 1 Sn at 2.05 Å and 3 Er at 2.35 to 2.44 Å, where S had 1 Sn at 2.38 Å and 3 Er at 2.81 Å. At a charge of 0, with one unpaired electron and 83% of the atoms' spin on one Cu, it has 1 Sn at 2.06 Å and 3 Er at 2.32 to 2.38 Å, where S had 1 Sn at 2.38 Å and 3 Er at 2.81 Å.", "With self-interaction taken out, the study in r²SCAN traps a hole 0.82 eV from the valence-band top, at a charge of 0. Methods can differ by half an eV or more on such a carrier, even on one structure."]}, "run_times": {"this_property": ["Our DFT code, r²SCAN DFPT permittivity and Born charges with their ground state (24 atoms, 45 k-points, 288-point k-mesh for the field's response in a reduced basis): 13 min on 16 vCPUs (Intel Xeon).", "Our DFT code, RPA@r²SCAN dielectric matrix at one q-point with its ground state (24 atoms, 2 k-points, 2,090 empty bands, 100 eV screening cutoff): 2.5 min on 16 vCPUs (Intel Xeon).", "Our DFT code, DD-RSH-CAM single point (24 atoms, 36 k-points): 3.7 min on 16 vCPUs (AMD EPYC).", "Our DFT code, DD-RSH-CAM's screened stand-in single point with band energies (24 atoms, 36 k-points, bands at 2 k-points): 10 min on 16 vCPUs (Intel Xeon).", "Our DFT code, r²SCAN single point (24 atoms, 36 k-points): 29 s on 4 vCPUs (Intel Xeon).", "Our DFT code, HSE06 single point with band energies (24 atoms, 36 k-points, bands at 2 k-points): 4.6 min on 16 vCPUs (AMD EPYC).", "Our DFT code, r²SCAN single point with band energies (24 atoms, 45 k-points, bands at 4 k-points): 57 s on 4 vCPUs (Intel Xeon).", "Our DFT code, r²SCAN DFPT Γ-point phonons, permittivity and Born charges with their ground state (24 atoms, 45 k-points, 288-point k-mesh for the field's response in a reduced basis): 19 min on 16 vCPUs (AMD EPYC).", "pydefect, finite-size charge corrections, 21 runs: 2 to 3 s each on 4 vCPUs (AMD EPYC), summing to 46 s.", "Its runs, timed or not, include those on the perfect crystal, and the semilocal search for the defect's structures."]}}